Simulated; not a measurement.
{"formula": "K3ErV2O8", "space_group": "P-3m1", "property": "infrared spectrum", "method": {"name": "r²SCAN, from the harmonic vibrations at Γ and the Born charges", "program": "our DFT code", "known_error": "In our tests of r²SCAN on 200 measured infrared and Raman lines of 41 crystals, half of the frequencies were within 1.6% and nine in ten within 7%, soft ones worst, but no intensity was compared with a measurement; none of those tests used our PAW files with 4f in the core."}, "notes": ["By symmetry, the optical modes are 5A1g + 6Eg, seen in Raman spectra alone; 6A2u + 7Eu, seen in infrared spectra alone; and A1u + A2g, seen in neither.", "Only a few kinds of bond are examined in naming a mode's motion, so it may also stretch others.", "The lines are at their harmonic, transverse frequencies. Stability away from Γ wasn't calculated. Intensities are areas, averaged over directions and for a mole of the formula as it's written. A relative one has the largest as 100, and is null where symmetry forbids the line. Brackets give the direction of the field that is absorbed. Only the main shares of the kinetic energy are given.", "The remaining notes are on the crystal's structure and ground state.", "Er is calculated as trivalent, with its 4f electrons held in the core, so their moment and levels are left out. Its PAW file is pslibrary's, regenerated with an added f projector that was set by agreement with VASP.", "The gap in r²SCAN is usually too narrow, but the 4f levels that are left out, above all Pr's and Tb's, can really lie inside a wide gap, and make the real one narrower still."], "caution": "Some of these results are doubtful; see the notes after them.", "structure": {"cell": {"a": 5.888, "c": 7.501}, "sites": [["K", "1a", 0, 0, 0], ["K", "2d", "1/3", "2/3", 0.3181], ["Er", "1b", 0, 0, 0.5], ["V", "2d", "1/3", "2/3", 0.759], ["O", "2d", "1/3", "2/3", 0.9782], ["O", "6i", 0.1743, 0.8257, 0.6769]], "relaxed_in": "r²SCAN", "starting_structure": "a calculated one from the Open Quantum Materials Database"}, "values": {"infrared_active_lines": 13, "strongest_line_cm-1": 761, "its_intensity_km_per_mol": 6216, "total_intensity_km_per_mol": 10872, "highest_polar_longitudinal_frequency_cm-1": 1011, "lines": [{"frequency_cm-1": 32, "symmetry": "Eu (⊥ c)", "relative_intensity": 1, "raman_active": false, "kinetic_energy": "K 74%, O 21%"}, {"frequency_cm-1": 40, "symmetry": "Eg", "relative_intensity": null, "raman_active": true, "kinetic_energy": "O 82%", "motion": "turns VO₄ groups"}, {"frequency_cm-1": 86, "symmetry": "A2g", "relative_intensity": null, "raman_active": false, "kinetic_energy": "O 100%", "motion": "turns VO₄ groups"}, {"frequency_cm-1": 104, "symmetry": "Eu (⊥ c)", "relative_intensity": 0, "raman_active": false, "kinetic_energy": "O 82%, K 17%", "motion": "turns VO₄ groups"}, {"frequency_cm-1": 119, "symmetry": "A2u (∥ c)", "relative_intensity": 1, "raman_active": false, "kinetic_energy": "K 89%"}, {"frequency_cm-1": 128, "symmetry": "Eg", "relative_intensity": null, "raman_active": true, "kinetic_energy": "K 85%"}, {"frequency_cm-1": 129, "symmetry": "A1u", "relative_intensity": null, "raman_active": false, "kinetic_energy": "O 100%", "motion": "turns VO₄ groups"}, {"frequency_cm-1": 129, "symmetry": "A1g", "relative_intensity": null, "raman_active": true, "kinetic_energy": "K 81%"}, {"frequency_cm-1": 134, "symmetry": "Eu (⊥ c)", "relative_intensity": 4, "raman_active": false, "kinetic_energy": "K 83%"}, {"frequency_cm-1": 148, "symmetry": "A2u (∥ c)", "relative_intensity": 0, "raman_active": false, "kinetic_energy": "K 68%, Er 29%"}, {"frequency_cm-1": 166, "symmetry": "Eg", "relative_intensity": null, "raman_active": true, "kinetic_energy": "O 69%, V 24%", "motion": "shifts VO₄ groups"}, {"frequency_cm-1": 173, "symmetry": "Eu (⊥ c)", "relative_intensity": 14, "raman_active": false, "kinetic_energy": "Er 59%, O 31%"}, {"frequency_cm-1": 219, "symmetry": "A1g", "relative_intensity": null, "raman_active": true, "kinetic_energy": "O 43%, V 40%, K 16%", "motion": "shifts VO₄ groups"}, {"frequency_cm-1": 224, "symmetry": "A2u (∥ c)", "relative_intensity": 6, "raman_active": false, "kinetic_energy": "Er 36%, O 24%, V 21%"}, {"frequency_cm-1": 311, "symmetry": "Eu (⊥ c)", "relative_intensity": 3, "raman_active": false, "kinetic_energy": "O 99%", "motion": "bends VO₄ groups"}, {"frequency_cm-1": 338, "symmetry": "Eg", "relative_intensity": null, "raman_active": true, "kinetic_energy": "O 100%", "motion": "bends VO₄ groups"}, {"frequency_cm-1": 369, "symmetry": "A2u (∥ c)", "relative_intensity": 2, "raman_active": false, "kinetic_energy": "O 75%, V 23%", "motion": "bends VO₄ groups"}, {"frequency_cm-1": 380, "symmetry": "A1g", "relative_intensity": null, "raman_active": true, "kinetic_energy": "O 82%", "motion": "bends VO₄ groups"}, {"frequency_cm-1": 380, "symmetry": "Eu (⊥ c)", "relative_intensity": 0, "raman_active": false, "kinetic_energy": "O 67%, V 31%", "motion": "bends VO₄ groups"}, {"frequency_cm-1": 391, "symmetry": "Eg", "relative_intensity": null, "raman_active": true, "kinetic_energy": "O 66%, V 33%", "motion": "bends VO₄ groups"}, {"frequency_cm-1": 761, "symmetry": "Eu (⊥ c)", "relative_intensity": 100, "raman_active": false, "kinetic_energy": "O 66%, V 34%", "motion": "stretches V–O antisymmetrically"}, {"frequency_cm-1": 770, "symmetry": "Eg", "relative_intensity": null, "raman_active": true, "kinetic_energy": "O 69%, V 31%", "motion": "stretches V–O antisymmetrically"}, {"frequency_cm-1": 841, "symmetry": "A2u (∥ c)", "relative_intensity": 27, "raman_active": false, "kinetic_energy": "O 86%", "motion": "stretches V–O"}, {"frequency_cm-1": 911, "symmetry": "A1g", "relative_intensity": null, "raman_active": true, "kinetic_energy": "O 98%", "motion": "stretches V–O symmetrically"}, {"frequency_cm-1": 952, "symmetry": "A2u (∥ c)", "relative_intensity": 15, "raman_active": false, "kinetic_energy": "O 82%, V 18%", "motion": "stretches V–O"}, {"frequency_cm-1": 967, "symmetry": "A1g", "relative_intensity": null, "raman_active": true, "kinetic_energy": "O 70%, V 30%", "motion": "stretches V–O antisymmetrically"}]}, "ground_state": {"method": "r²SCAN", "program": "our DFT code", "energy_above_hull_meV_per_atom": 0, "magnetic_order_without_4f_moments": "none"}, "notes_on_the_results": {"notes": ["The Born charges, as means over directions and each element's atoms, are 1.20 for K, 4.90 for Er, 3.58 for V and −1.96 for O. A line's dipole needn't follow from the mean Born charges, since their principal values run from −4.22 to −0.70 for O.", "The polar mode at 32 cm⁻¹ is so soft that a small error in the forces would move it far."]}, "run_times": {"this_property": ["Our DFT code, r²SCAN DFPT Γ-point phonons, permittivity and Born charges with their ground state (14 atoms, 48 k-points): 3.4 min on 16 vCPUs (AMD EPYC)."]}}